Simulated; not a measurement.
{"formula": "ZrSiS", "space_group": "P4/nmm", "property": "the elastic constants, and the bulk, shear and Young's moduli", "method": {"name": "small strains, starting from the crystal as relaxed in vdW-DF-cx", "program": "VASP 6.6.1", "run_in": "vdW-DF-cx", "as_run": ["VASP strained the relaxed crystal, in vdW-DF-cx."], "in_general": "The cell is strained slightly along each independent direction, its atoms are relaxed, and the elastic constants are read from the stresses, in the ground state's own method and magnetic order. The moduli are Hill's means for a dense polycrystal at 0 K. They say how a perfect crystal gives at first, and nothing of when it yields or breaks. Our DFT code, VASP or ABINIT gives the forces and stresses, and our own scripts fit the constants to them. Outside our DFT code they also relax the atoms, and they correct VASP's stress for its cutoff."}, "notes": ["VASP strained the relaxed crystal, in vdW-DF-cx."], "values": {"bulk_modulus_in_GPa": 140, "shear_modulus_in_GPa": 97, "Young's_modulus_in_GPa": 236}, "structure": {"origin_choice": 2, "cell": {"a": 3.536, "c": 8.039}, "sites": [["Zr", "2c", 0.25, 0.25, 0.2709], ["Si", "2a", 0.75, 0.25, 0], ["S", "2c", 0.25, 0.25, 0.6206]], "relaxed_in": "vdW-DF-cx", "starting_structure": "a measured one from the Crystallography Open Database"}, "notes_on_the_results": {"notes": ["Elastic constants in GPa (atoms relaxed under strains of about 2%, x along a and y in the plane of a and b): C₁₁ = 269, C₁₂ = 80.8, C₁₃ = 80.9, C₃₃ = 236, C₄₄ = 89.7, C₆₆ = 137.", "A polycrystal, by Hill's mean: bulk modulus 140 GPa, shear modulus 97.0 GPa, Young's modulus 236 GPa, Poisson's ratio 0.22."]}, "run_times": {"this_calculation": ["The learned potential PET-OMat, finite-difference Hessian to precondition DFT's relaxation, 4 runs (6 atoms): 11 to 12 s each on 4 vCPUs (AMD EPYC), summing to 45 s.", "VASP, vdW-DF-cx relaxation in a fixed cell for the elastic constants, 4 runs (6 atoms, 3,249 k-points, 3 steps): 6.6 to 25 min each on 16 vCPUs, summing to 58 min.", "Together these used 16 vCPU-hours."]}}